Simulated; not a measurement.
{"formula": "C10H8Cl4N2Re", "space_group": "Pc", "property": "magnetic ground state among collinear orders", "method": {"name": "r²SCAN+rVV10", "program": "dft", "known_error": "On insulators without a U in our tests, it told rightly whether a magnet has a net moment or is an antiferromagnet in 124 of 135, missed measured ordered moments by 0.4 μB on average, and gave an order to 9 of 22 that really have none. Its competing phases and elements may have used any of our builds. Put on one zero, their energies agreed within 0.13 meV per atom in nine of ten, but about one magnetic run in fifty ended in another state."}, "notes": ["The moments are spins alone, and a site's is that within a sphere whose radius is about 0.4 of its atom's shortest bond.", "A label such as Cl1 counts that element's sites, in the structure's order.", "The values with spin–orbit coupling rest on a further run, with no atom moved and the spins started along c. All the others leave it out.", "Without a U, the gap in r²SCAN+rVV10 of a compound with moments on an open d shell can be several times too narrow.", "With spin–orbit coupling a gap in r²SCAN+rVV10 is usually too narrow, so it needn't be nearer the real one than the gap without.", "The magnetic orders were compared without spin–orbit coupling, which is strong on Re, and can change which is lowest."], "caution": "Some of these results are doubtful; see the notes after them.", "values": {"magnetic_order": "antiferromagnetic", "kind_of_order_is_decided_in_this_method": true, "net_moment_μB_per_formula_unit": 0.0, "site_moments_μB": {"Re": [1.47, -1.47], "Cl1": [0.08, -0.08], "Cl2": [0.08, -0.08], "Cl3": [0.09, -0.09], "Cl4": [0.08, -0.08]}, "with_spin_orbit": {"sizes_of_spin_moments_μB": {"Re": 1.44}}, "without_it_on_the_same_k_points": {"sizes_of_spin_moments_μB": {"Re": 1.47}}, "list_of_orders": [{"order": "the ground state's order (spins opposed in all of the Re–Re pairs at 6.66 Å, all at 6.94 Å and all at 8.16 Å)", "energy_meV_per_magnetic_atom": -4.2}, {"order": "spins opposed in all of the Re–Re pairs at 6.66 Å, half at 6.94 Å and all at 8.16 Å", "energy_meV_per_magnetic_atom": -3.4}, {"order": "spins opposed in all of the Re–Re pairs at 6.66 Å, all at 6.94 Å and none at 8.16 Å", "energy_meV_per_magnetic_atom": -2.9}, {"order": "spins opposed in all of the Re–Re pairs at 6.66 Å, half at 6.94 Å and none at 8.16 Å", "energy_meV_per_magnetic_atom": -2.9}, {"order": "parallel spins", "energy_meV_per_magnetic_atom": 0}]}, "structure": {"cell": {"a": 8.159, "b": 6.658, "c": 12.797, "beta": 113.38}, "sites": [["N", "2a", 0, 0.0367, 0], ["N", "2a", 0.0024, 0.3759, 0.8945], ["H", "2a", 0.1502, 0.3995, 0.3618], ["H", "2a", 0.1435, 0.1916, 0.606], ["H", "2a", 0.5543, 0.3501, 0.7995], ["H", "2a", 0.5522, 0.0808, 0.8759], ["H", "2a", 0.5719, 0.2334, 0.4811], ["H", "2a", 0.581, 0.3279, 0.2126], ["H", "2a", 0.8757, 0.3751, 0.5999], ["H", "2a", 0.886, 0.2014, 0.2411], ["Re", "2a", 0.2222, 0.2021, 1.0012], ["C", "2a", 0.0107, 0.1357, 0.5569], ["C", "2a", 0.0165, 0.4502, 0.3454], ["C", "2a", 0.6815, 0.0188, 0.9276], ["C", "2a", 0.6845, 0.4072, 0.8115], ["C", "2a", 0.6928, 0.1584, 0.4869], ["C", "2a", 0.6994, 0.4123, 0.2621], ["C", "2a", 0.8382, 0.3032, 0.8778], ["C", "2a", 0.8368, 0.1148, 0.9356], ["C", "2a", 0.8598, 0.2364, 0.5526], ["C", "2a", 0.8675, 0.3412, 0.2782], ["Cl", "2a", 0.2032, 0.0224, 0.8397], ["Cl", "2a", 0.2155, 0.389, 0.1549], ["Cl", "2a", 0.4328, 0.02, 0.6228], ["Cl", "2a", 0.4367, 0.4139, 0.9826]], "relaxed_in": "r²SCAN+rVV10", "starting_structure": "a measured one from the Crystallography Open Database"}, "ground_state": {"method": "r²SCAN+rVV10", "program": "dft", "energy_above_hull_meV_per_atom": 215}, "notes_on_the_results": {"notes": ["By their coarse meshes of k-points, the list's energies can be several meV off.", "Spins are opposed in all of the Re–Re pairs at 6.66 Å and in all at 6.94 Å. The spins form (110) layers 2.0 to 3.0 Å apart, two up and two down. With its spins parallel, the net moment is 3.00 μB per formula unit, which counts the spin outside the spheres too.", "This is the lowest state found from 13 collinear starts. The list's distances and energies, per Re, are from rougher runs with fewer k-points, on the structure relaxed from parallel spins. With the full k-points, and relaxed only where that promised a gain, this state lies 4.2 meV per Re below parallel spins. Relaxing this order promised next to no gain, so its structure is the one to which the parallel start relaxed. The list leaves out further states, from −2.7 up.", "The ground state's band edges weren't searched for again with spin–orbit coupling, so its gap with that may be too wide."]}}